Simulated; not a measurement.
{"formula": "Ba2HfSe3S", "space_group": "Immm", "property": "refractive index and optical absorption", "method": {"name": "r²SCAN+rVV10 by independent particles, moved to HSE06's gap, without excitons, local fields, phonons or spin–orbit coupling", "program": "dft", "known_error": "In our tests on 54 crystals with direct gaps over 1.2 eV, it missed the refractive index measured below the gap by 3% on average, while Abbe numbers were about a quarter too high, and absorption near the edge was often only half the measured."}, "notes": ["The onsets share the error of HSE06's gap. In our tests on 150 semiconductors to which it gave 1 to 4 eV, HSE06 missed the measured gap by 0.3 eV on average, and was up to about 1 eV too narrow in ionic ones."], "caution": "Some of these results are doubtful; see the notes after them.", "structure": {"cell": {"a": 4.93, "b": 5.135, "c": 16.386}, "sites": [["Ba", "4i", 0, 0, 0.3592], ["Hf", "2a", 0, 0, 0], ["Se", "2d", 0.5, 0, 0.5], ["Se", "4i", 0, 0, 0.1641], ["S", "2b", 0, 0.5, 0.5]], "relaxed_in": "r²SCAN+rVV10", "starting_structure": "a calculated one from the Alexandria database"}, "values": {"refractive_index_at_long_wavelengths": 2.61, "electronic_permittivity": 6.83, "refractive_index_at_589_nm": 2.96, "refractive_index_at_589_nm_by_polarisation": {"along a": 2.92, "along b": 3.01, "along c": 2.94}, "birefringence_at_long_wavelengths": 0.044, "birefringence_at_589_nm": 0.097, "abbe_number": null, "onset_of_direct_absorption_at_1_per_μm_eV": 1.64, "onset_above_band_gap_eV": 0.31, "onset_of_direct_absorption_at_10_per_μm_eV": 2.56, "direct_absorption_at_589_nm_per_μm": 0.82, "efficiency_of_an_ideal_solar_cell_0.5_μm_thick_by_direct_absorption_percent": 19.9}, "ground_state": {"method": "r²SCAN+rVV10", "program": "dft", "energy_above_hull_meV_per_atom": 24, "magnetic_order": "none"}, "notes_on_the_results": {"notes": ["Every transition is moved up by 0.41 eV, which makes the least direct gap 1.40 eV, as in HSE06. The band gap in HSE06 is 1.33 eV, and without phonons nothing is absorbed between the two.", "The transition across r²SCAN+rVV10's least direct gap, at Γ, is forbidden or nearly so: its Kane energy 2|p|²/m is under 0.01 eV. The first transition at that point whose mean Kane energy is 1 eV or more lies 0.93 eV higher.", "Some polarisation reaches 1 per μm at 1.56 eV, and at 2.31 eV all of them do, a spread of 0.75 eV. By axis, it is first reached at 1.56 eV along a, 1.66 eV along b and 2.31 eV along c. In between, the strongest absorption falls back to 1.1 per μm, at 2.23 eV.", "Up to 8 eV, the mean ε₂, smoothed, has peaks of 0.39 at 1.8 eV, 9.4 at 3.5 eV and 7.3 at 6.1 eV.", "Light of 589 nm lies above the direct gap, so the index there is the real part of a complex one, which we haven't tested and which can change fast with the wavelength. The mean index rises by 0.3795 from 656 to 486 nm, for an Abbe number of 5.2, which doesn't count, since the crystal absorbs at or near those wavelengths.", "Sunlight (AM1.5G) offers 35.2 mA/cm² above the band gap of 1.33 eV, of which a film 500 nm thick on a mirror, with no reflection at its front, absorbs 21.1 by direct transitions. With only the radiative loss of a perfect absorber with that gap, a film's efficiency would be 19.9%.", "Spin–orbit coupling, which is left out, narrows the least direct gap by 0.16 eV, and may move the onsets by as much. The absorption at 589 nm could then be much stronger.", "The remaining notes are on the crystal's structure and ground state.", "At its size, the gap in r²SCAN+rVV10 is typically 20 to 40% too narrow, by our tests, and can be under half the real one."]}, "run_times": {"this_property": ["HSE06 single point with band energies (7 atoms, 72 k-points, bands at 3 k-points): 32 s on 16 vCPUs (AMD EPYC).", "r²SCAN+rVV10 single point with independent-particle optics, 2 runs (7 atoms, 147 k-points): 27 s (1 k-point for the optics, 27 empty bands) and 3.6 min (52 empty bands) on 4 vCPUs (AMD EPYC).", "Together these used 25 vCPU-minutes."]}}